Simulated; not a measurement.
{"formula": "BaSrYNbO6", "space_group": "F-43m", "property": "spin–orbit splittings at the band edges", "method": {"name": "r²SCAN with spin–orbit coupling", "program": "dft", "known_error": "In our tests on 11 semiconductors with no atom heavier than tellurium, r²SCAN's split-off energies were typically 5% under the measured ones (in Carrier and Wei, arXiv:cond-mat/0403409), while its gaps are usually too narrow, and its spin splittings have had only one test against measurement (Sakano et al., arXiv:1205.3005)."}, "notes": ["The bands, and so the gap, were made self-consistent with spin–orbit coupling, with no atom moved.", "The remaining notes are on the crystal's structure and ground state.", "In a wide-gap oxide of Ti, V, Nb, Ta, Mo or W, the gap in r²SCAN is typically 0 to 15% below the measured edge of absorption, by our tests."], "values": {"r²SCAN_gap_without_the_coupling_eV": 3.54, "r²SCAN_gap_with_the_coupling_eV": 3.51, "valence_top_at": "Γ", "conduction_bottom_at": "Γ", "valence_spin_splitting_meV": 0, "conduction_split_off_energy_eV": 0.077, "conduction_spin_splitting_meV": 0}, "structure": {"cell": {"a": 8.404}, "sites": [["Ba", "4a", 0, 0, 0], ["Sr", "4b", 0.5, 0.5, 0.5], ["Y", "4c", 0.25, 0.25, 0.25], ["Nb", "4d", 0.75, 0.75, 0.75], ["O", "24g", 0.5136, 0.25, 0.25]], "relaxed_in": "r²SCAN", "starting_structure": "a calculated one from the Materials Project"}, "ground_state": {"method": "r²SCAN", "program": "dft", "energy_above_hull_meV_per_atom": 38, "magnetic_order": "none"}, "notes_on_the_results": {"notes": ["Without the coupling, the valence edge at Γ is a threefold level. With it, the second pair of levels there lies under 1 meV lower than the first, and the third 18 meV lower. The closest fit to one threefold level has a split-off energy of 18 meV. That doesn't count as a value, since without the coupling another level lies only 296 meV beyond it, and may be among those pairs.", "Without the coupling, the conduction edge at Γ is a threefold level. With it, the edge there is fourfold, counting spins, and a twofold level lies 77 meV higher, which is the split-off energy.", "Spins at the valence edge: the band's two branches lie within 1 meV of each other. At Γ the level is fourfold, or nearly, so no one linear coefficient describes it.", "Spins at the conduction edge: the band's two branches lie within 1 meV of each other. At Γ the level is fourfold, or nearly, so no one linear coefficient describes it.", "The remaining notes are on the crystal's structure and ground state.", "Another structure of this formula, one from the Materials Project in space group P-1, lies 25 meV per atom below the crystal."]}, "run_times": {"this_property": ["r²SCAN+SOC single point with band energies (10 atoms, 4×4×4 k-mesh, with a search for the band edges over many further k-points): 12 s on 16 vCPUs (AMD EPYC)."]}}